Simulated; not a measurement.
{"formula": "CaB2O4", "space_group": "Pccn", "property": "lattice thermal conductivity", "of": {"temperature_K": 300}, "method": {"name": "the phonons' Boltzmann equation with three-phonon, four-phonon and isotope scattering, and wave-like tunnelling between branches, on forces from r²SCAN", "program": "The DFT code, phono3py 4.13 and FourPhonon 1.3, with our own scripts for the force constants", "known_error": "Our test against measurement left out runs that failed such a check."}, "notes": ["An element's sites are numbered in the order in which the structure lists them.", "Wavevectors q are in the reciprocal axes of the conventional cell.", "The remaining notes are on the crystal's structure and ground state.", "The gap in r²SCAN is typically 20 to 30% too narrow, by our tests."], "caution": "Some of these results are doubtful; see the notes after them.", "structure": {"cell": {"a": 8.361, "b": 13.825, "c": 5.008}, "sites": [["Ca", "8e", 0.1159, 0.1435, 0.1219], ["B", "8e", 0.0363, 0.6374, 0.8739], ["B", "8e", 0.2456, 0.5501, 0.1281], ["O", "8e", 0.1006, 0.6093, 0.1126], ["O", "8e", 0.1054, 0.1861, 0.6297], ["O", "8e", 0.1109, 0.6133, 0.6403], ["O", "8e", 0.2416, 0.0091, 0.8779]], "relaxed_in": "r²SCAN", "starting_structure": "a measured one from the Crystallography Open Database"}, "values": {"conductivity_W_per_m_K": null}, "ground_state": {"method": "r²SCAN", "program": "dft", "energy_above_hull_meV_per_atom": 0, "magnetic_order": "none"}, "notes_on_the_results": {"notes": ["The conductivity isn't settled, since the mesh of phonons is too coarse for it.", "The solution itself came to 6.79 W/(m K), as a mean over directions. That and the figures below may be far off, and count as no values. The force constants were fitted to the forces in 36 randomly displaced supercells, with Born charges found by perturbation theory with r²SCAN.", "By direction, the solution came to 5.43 W/(m K) along a, 3.69 along b and 11.3 along c.", "The heat capacity is 2.26 MJ/(m³ K). In displacements as large as classical thermal motion's, the cubic forces are 11% of the harmonic ones. The strongest bonds set that figure, which says little of a loosely held atom. Over all the modes, most of which carry little heat, the phonons' widths are on average 1.8% of their frequencies. Four-phonon collisions make 11% of the scattering of those that carry the heat.", "Half of the heat is carried by phonons below 95 cm⁻¹, and nine tenths below 357, in a spectrum that reaches 1450 and whose widest gap runs from 1178 to 1327. Half is carried by free paths of over 26 nm, in modes that hold 1.1% of the heat capacity. Half is carried by phonons that are faster than 3.8 km/s, and half by those that live longer than 5.5 ps. These medians follow whichever modes still carry the heat, so more scattering can raise them. Those figures are of the mean over directions. In the worst one, half of the heat is carried by modes that hold 0.17% of the heat capacity, and the carriers' velocities have a median component that way of 3.5 km/s, and their lifetimes a median of 22 ps. In the best, those are 1.7%, 3.3 km/s and 3.5 ps.", "By frequency, in steps of 100 cm⁻¹ from zero, the shares of the heat are 54, 28, 6, 3, 2, 2 and 3%, with 2% above 700. By branch, counted from the lowest at each wavevector, the first 6 carry 25, 19, 7, 2, 2 and 3%, and the other 162 together 42%.", "These are the 8 modes with the largest shares of the heat on this mesh of 63 wavevectors, each with its number of equivalent wavevectors, its frequency, speed and lifetime, and their joint share: branch 2 at q = (0, 1/3, 0), ×2, 30 cm⁻¹, 3.8 km/s, 79 ps, 5.7%; branch 1 at q = (1/3, 0, 0), ×2, 54 cm⁻¹, 4.0 km/s, 30 ps, 4.5%; branch 1 at q = (1/3, 0, 1/7), ×4, 68 cm⁻¹, 4.5 km/s, 15 ps, 4.0%; branch 1 at q = (1/3, 1/3, 1/7), ×8, 68 cm⁻¹, 3.7 km/s, 12 ps, 3.6%; branch 2 at q = (0, 1/3, 1/7), ×4, 60 cm⁻¹, 4.7 km/s, 15 ps, 3.4%; branch 2 at q = (0, 0, 1/7), ×2, 52 cm⁻¹, 5.2 km/s, 20 ps, 3.2%; branch 1 at q = (0, 0, 1/7), ×2, 36 cm⁻¹, 4.1 km/s, 31 ps, 3.1%; branch 3 at q = (1/3, 1/3, 0), ×4, 78 cm⁻¹, 4.8 km/s, 8.7 ps, 2.9%. The modes nearest Γ also stand for the longer waves that the mesh misses, so their shares, and those of the lowest frequencies, depend on the mesh.", "It would be 15% higher without four-phonon scattering, 4% higher with one isotope of each element, and 1% lower by relaxation times, which treat every collision as resisting the flow. Tunnelling between modes gives 8% of it, or 0.51 W/(m K), which is left out of the shares of the heat above. Our own correction for the longest sound waves, which phono3py's mesh samples poorly, gives 16% of the conductivity. In grains of 100 nm, whose walls scatter every phonon, it is 4.96 W/(m K), or 73% as much. Of the heat in those grains, tunnelling aside, half is carried below 131 cm⁻¹ and nine tenths below 533, and the lowest three branches carry 37%. With the bulk crystal's tunnelling, the conductivity within such a grain is 3.82 W/(m K) along a, 2.07 along b and 8.98 along c. Tunnelling isn't calculated again for the mean values without four-phonon scattering, with one isotope of each element and in grains, but is held at 0.51 W/(m K).", "By the fitted force constants, the lowest optical mode at Γ is 74 cm⁻¹, moving the atoms mostly along c, with 47% of its kinetic energy on O (16% on O3 and 15% on O1), 37% on Ca and 16% on B; and the lowest mode of the waves that double the cell, at q = (0, 1/2, 0), is 42 cm⁻¹, moving the atoms mostly along c, with 50% of its kinetic energy on O (13% on O1 and 13% on O3), 33% on Ca and 17% on B.", "A separate calculation of its harmonic spectrum, by frozen waves, found no imaginary mode at its own wavevectors."]}, "run_times": {"this_property": ["Drawing of randomly displaced supercells: 6 s on 4 vCPUs (Intel Xeon).", "r²SCAN single point, 40 runs: from 14 s (168 atoms, 2 k-points) to 55 s (280 atoms, 4 k-points) on 16 vCPUs (AMD EPYC), summing to 19 min.", "r²SCAN DFPT permittivity and Born charges with their ground state (56 atoms, 24 k-points, further k-points of its own for the field's response): 56 s on 16 vCPUs (AMD EPYC).", "phono3py and FourPhonon, phonon Boltzmann transport with three-phonon scattering and randomly sampled four-phonon processes, after a fit of force constants to given forces (56 atoms, 63 three-phonon q-points): 11 min on 16 vCPUs (Intel Xeon).", "Together these used 8.2 vCPU-hours."]}}